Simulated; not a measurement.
{"formula": "BaRhRuO6", "space_group": "P312", "property": "lattice thermal conductivity", "of": {"temperature_K": 600}, "method": {"name": "the phonons' Boltzmann equation with three-phonon, four-phonon and isotope scattering but none by electrons or spins, and wave-like tunnelling between branches, on forces from r²SCAN", "program": "The DFT code, phono3py 4.13 and FourPhonon 1.3, with our own scripts for the force constants", "known_error": "In our test of r²SCAN near 300 K on 44 crystals that are bonded in three dimensions, it lay typically 13% above single crystals' measured values and 50% above polycrystals', and one in ten was off by a factor of 2. None of those was a metal or a magnet, or held hydrogen."}, "notes": ["The crystal is taken as perfectly ordered, and any mixing of its elements on one kind of site, as in a solid solution, would usually lower the conductivity, and greatly if their masses differ widely.", "The conductivity is a mean over directions, for the perfect lattice as it is at 0 K, whether or not that survives to this temperature.", "The force constants were fitted to the forces in 78 randomly displaced supercells, without the long-range forces of Born charges, for which the crystal's gap in r²SCAN is too narrow.", "The forces are those of the antiferromagnetic state that was calculated, at 0 K. Heat that the spins carry is left out, and so is their scattering of phonons. That scattering would lower the lattice's part, above all where the spins are disordered. In our test at 300 K, MnF₂, MnO and MnTe, and NiO and Fe₂O₃ with a U, came out at 0.7 to 1.4 times their measured conductivities, but Cr₂O₃ at 3.4 times.", "The strongest bonds set the cubic forces' share, which says little of a loosely held atom.", "The carriers' medians are weighted by the heat that each mode carries, and that of the free path needn't be the product of the other two. These medians follow whichever modes still carry the heat, so more scattering can raise them.", "The carriers' speed along a direction is only its part that way, and the figures that name no direction are of the mean.", "Branches are counted from the lowest at each wavevector.", "The phonons' mesh has 1,089 wavevectors, and a listed mode's share of the heat is that of all its equivalent wavevectors together. The modes nearest Γ also stand for the longer waves that the mesh misses, so their shares, and those of the lowest frequencies, depend on the mesh.", "Tunnelling between branches is in the conductivity, and is left out of the shares of the heat and of the medians.", "As calculated, the crystal has no gap, or one of under 0.1 eV. Heat that electrons carry, which is most of a good metal's, is left out, and so is their scattering of phonons.", "The heat capacity and the diffusivity too are the vibrations' alone.", "Wavevectors q are in the reciprocal axes of the conventional cell.", "The remaining notes are on the crystal's structure and ground state.", "The ground state leaves out spin–orbit coupling, which is strong on Rh and Ru, and can change or remove the moments, and with them the order and any gap.", "r²SCAN can choose the wrong magnetic order, or give one to a crystal that really has none."], "caution": "Some of these results are doubtful; see the notes after them.", "structure": {"cell": {"a": 5.246, "c": 5.595}, "sites": [["Ba", "1a", 0, 0, 0], ["Rh", "1d", "1/3", "2/3", 0.5], ["Ru", "1f", "2/3", "1/3", 0.5], ["O", "6l", 0.3936, 0.0052, 0.3091]], "relaxed_in": "r²SCAN", "starting_structure": "a calculated one from the Alexandria database"}, "values": {"conductivity_W_per_m_K": 2.8, "conductivity_by_axis_W_per_m_K": {"a": 3.5, "b": 3.5, "c": 1.4}, "isotopically_pure_conductivity_W_per_m_K": 2.8, "conductivity_in_100_nm_grains_W_per_m_K": 2.6, "conductivity_by_axis_within_one_100_nm_grain_W_per_m_K": {"a": 3.2, "b": 3.2, "c": 1.2}, "frequency_below_which_heat_is_carried_in_100_nm_grains_cm-1": {"50%": 76, "90%": 282}, "percent_of_heat_by_the_lowest_three_branches_in_100_nm_grains": 53, "lattice_thermal_diffusivity_mm2_per_s": 1.1, "isochoric_heat_capacity_MJ_per_m3_K": 2.6, "heat_carriers": {"median_free_path_nm": 5.6, "median_speed_km_per_s": 2.6, "median_lifetime_ps": 2.9, "percent_of_heat_capacity_that_carries_half_the_heat": 4.4}, "heat_carriers_along_the_best_direction": {"median_speed_km_per_s": 2.1, "median_lifetime_ps": 2.4, "percent_of_heat_capacity_that_carries_half_the_heat": 2.8}, "heat_carriers_along_the_worst_direction": {"median_speed_km_per_s": 1.7, "median_lifetime_ps": 4.9, "percent_of_heat_capacity_that_carries_half_the_heat": 0.58}, "frequency_below_which_heat_is_carried_cm-1": {"50%": 67, "90%": 278}, "percent_of_heat_by_frequency_cm-1": {"0 to 50": 33, "50 to 100": 28, "100 to 150": 14, "150 to 200": 10, "200 to 250": 2, "250 to 300": 6, "300 to 350": 2, "over 350": 5}, "percent_of_heat_by_branch": {"1": 20, "2": 19, "3": 18, "4": 2, "5": 2, "6": 14, "7 to 27": 24}, "modes_that_carry_the_most_heat": [{"branch": 3, "at": "q = (1/11, 0, 0)", "equivalent_wavevectors": 6, "frequency_cm-1": 39, "speed_km_per_s": 5.5, "lifetime_ps": 14, "percent_of_heat": 5.2}, {"branch": 3, "at": "q = (1/11, 0, 1/9)", "equivalent_wavevectors": 12, "frequency_cm-1": 47, "speed_km_per_s": 5.0, "lifetime_ps": 6.1, "percent_of_heat": 3.4}, {"branch": 2, "at": "q = (1/11, 0, 1/9)", "equivalent_wavevectors": 12, "frequency_cm-1": 25, "speed_km_per_s": 2.6, "lifetime_ps": 16, "percent_of_heat": 2.4}, {"branch": 3, "at": "q = (0, 0, 1/9)", "equivalent_wavevectors": 2, "frequency_cm-1": 28, "speed_km_per_s": 4.0, "lifetime_ps": 24, "percent_of_heat": 1.8}, {"branch": 1, "at": "q = (1/11, 0, 1/9)", "equivalent_wavevectors": 12, "frequency_cm-1": 23, "speed_km_per_s": 2.9, "lifetime_ps": 8.2, "percent_of_heat": 1.6}, {"branch": 3, "at": "q = (1/11, 0, 2/9)", "equivalent_wavevectors": 12, "frequency_cm-1": 61, "speed_km_per_s": 3.7, "lifetime_ps": 4.3, "percent_of_heat": 1.0}, {"branch": 2, "at": "q = (1/11, 1/11, 0)", "equivalent_wavevectors": 6, "frequency_cm-1": 32, "speed_km_per_s": 2.8, "lifetime_ps": 13, "percent_of_heat": 1.0}, {"branch": 2, "at": "q = (1/11, 0, 2/9)", "equivalent_wavevectors": 12, "frequency_cm-1": 41, "speed_km_per_s": 2.5, "lifetime_ps": 7.2, "percent_of_heat": 0.8}], "heat_capacity_weighted_anharmonic_linewidth_percent_of_frequency": 3.6, "cubic_forces_at_classical_thermal_displacements_percent_of_harmonic": 23, "four_phonon_percent_of_heat_carrying_phonons_scattering": 14, "tunnelling_percent_of_conductivity": 16}, "ground_state": {"method": "r²SCAN", "program": "dft", "energy_above_hull_meV_per_atom": 21, "magnetic_order": "antiferromagnetic"}, "notes_on_the_results": {"notes": ["The conductivity would be 15% higher without four-phonon scattering, and 1% lower in the relaxation-time approximation.", "Our own correction for the longest sound waves, which phono3py's mesh samples poorly, gives 6% of the conductivity.", "The grains' walls are taken to scatter every phonon. The conductivity in grains includes 0.44 W/(m K) of tunnelling, which was calculated again with the walls' scattering added to the modes' widths. The values by axis within one grain include tunnelling.", "Tunnelling isn't calculated again for the mean values without four-phonon scattering and with one isotope of each element, but is held at 0.44 W/(m K).", "By the fitted force constants, the lowest optical mode at Γ is 91 cm⁻¹, moving the atoms mostly perpendicular to c, with 68% of its kinetic energy on Ba, 11% on Rh, 10% on Ru and 10% on O; and the lowest mode of the waves that double the cell, at L, is 29 cm⁻¹, moving the atoms mostly perpendicular to c, with 43% of its kinetic energy on Ba, 22% on O, 17% on Rh and 17% on Ru. Under 40 cm⁻¹ the fit can be off by tens of cm⁻¹, and can hide a weak instability. A mode can be low because its atoms are heavy, so these shares needn't show which atom is held most loosely.", "A separate calculation of its harmonic spectrum, by frozen waves, found no imaginary mode at its own wavevectors.", "The remaining notes are on the crystal's structure and ground state.", "Without a U, the gap in r²SCAN of a compound with moments on an open d shell can be several times too narrow."]}, "run_times": {"this_property": ["Drawing of randomly displaced supercells: 2 s on 4 vCPUs (AMD EPYC).", "r²SCAN single point, 82 runs (spin-polarised): from 36 s (54 atoms, 20 k-points) to 4.2 min (90 atoms, 36 k-points) on 16 vCPUs (AMD EPYC), summing to 1.9 h.", "phono3py and FourPhonon, phonon Boltzmann transport with three-phonon scattering and randomly sampled four-phonon processes, after a fit of force constants to given forces (9 atoms, 1,089 three-phonon q-points): 4.8 min on 16 vCPUs (AMD EPYC).", "Together these used 32 vCPU-hours."]}}